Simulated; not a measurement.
{"formula": "Mg3Ag2Al4", "space_group": "C2/m", "property": "plasma frequency and Fermi velocity", "method": {"name": "r²SCAN", "program": "The DFT code and BoltzTraP2 26.3.1", "known_error": "In our tests on 28 metals, its plasma frequencies missed the measured ones by 13% in the median and were mostly too high, most of all in the magnets Fe and FeSn, at 1.7 and 2.6 times the measured."}, "notes": ["BoltzTraP2 interpolated the bands from 7394 irreducible k-points. The sums over the Fermi surface are at 300 K, without spin–orbit coupling. The plasma frequency is Drude's, unscreened. All electrons are taken to have one mean free path λ, which isn't calculated. Correlations that make electrons heavier are left out."], "structure": {"cell": {"a": 17.182, "b": 3.011, "c": 7.09, "beta": 111.76}, "sites": [["Mg", "2a", 0, 0, 0], ["Mg", "4i", 0.1226, 0, 0.4403], ["Ag", "4i", 0.3489, 0, 0.8736], ["Al", "4i", 0.2841, 0, 0.1812], ["Al", "4i", 0.4513, 0, 0.2957]], "relaxed_in": "r²SCAN", "starting_structure": "a calculated one from the Alexandria database"}, "values": {"plasma_frequency_eV": 5.01, "rms_fermi_velocity_1e5_m_per_s": 7.8, "resistivity_times_mean_free_path_1e-16_ohm_m2": 16.6, "lowest_plasma_frequency_eV": 4.39, "highest_plasma_frequency_eV": 5.62, "resistivity_times_mean_free_path_along_best_axis_1e-16_ohm_m2": 13.8, "resistivity_times_mean_free_path_along_worst_axis_1e-16_ohm_m2": 20.5}, "ground_state": {"method": "r²SCAN", "program": "dft", "energy_above_hull_meV_per_atom": 120, "magnetic_order": "none"}, "notes_on_the_results": {"notes": ["The plasma frequency is 5.62 eV along b, 4.95 at 7° from the normal to the bc plane and 4.39 at 7° from c, with a root mean square of 5.01. On their own k-mesh, these sums have 0.30 states per eV and atom at the Fermi level.", "The resistivity times λ is 13.8 × 10⁻¹⁶ Ω m² along b, 17.0 at 10° from the normal to the bc plane and 20.5 at 10° from c, with a harmonic mean of 16.6."]}, "run_times": {"this_property": ["r²SCAN single point with band energies, 14 runs (9 atoms, 320 k-points): from 6 s (bands at 414 k-points) to 40 s (bands at 1,478 k-points) on 16 vCPUs, summing to 4.0 min.", "BoltzTraP2, band interpolation and Boltzmann transport, 4 runs (9 atoms): from 12 s (5 bands, 112 irreducible k-points) to 55 s (6 bands, 2,576 irreducible k-points) on 4 vCPUs (AMD EPYC), summing to 95 s.", "BoltzTraP2, band interpolation and Boltzmann transport (9 atoms, 6 bands, 7,394 irreducible k-points): 2.3 min on 32 vCPUs (Intel Xeon).", "Together these used 2.4 vCPU-hours."]}}